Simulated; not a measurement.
{"formula": "LiFe2F6", "space_group": "P4_2nm", "property": "Bader charges", "method": {"name": "r²SCAN+U (U = 2.5 eV on Fe), with Bader's analysis of the density", "program": "our DFT code", "known_error": "In our tests on over 100 crystals, our DFT code's and VASP's mean charges of an element differed by 0.01 e in the median, and by about 0.3 e at most, in perchlorates, where our DFT code's match a calculation with all the electrons."}, "notes": ["Sites are numbered by element in the order of the structure's list, and are given only where an element's atoms differ by 0.05 e or more.", "A Bader charge is not an oxidation state: in a salt it's usually smaller, and in an alloy it also counts how the atoms share the space.", "Our own script averages the atoms' charges, and gives any maximum of the density on a bond between two like atoms of a non-metal or metalloid to those atoms.", "The remaining notes are on the crystal's structure and ground state.", "In our tests on five chlorides and bromides, the gap in r²SCAN with a U was up to 1.5 eV too narrow. We have tested no fluoride, whose gap may be several eV too narrow.", "r²SCAN+U can choose the wrong magnetic order, or give one to a crystal that really has none."], "structure": {"cell": {"a": 4.666, "c": 9.287}, "sites": [["Li", "2a", 0, 0, 0], ["Fe", "2a", 0, 0, 0.3301], ["Fe", "2a", 0, 0, 0.6624], ["F", "4c", 0.1986, 0.1986, 0.5072], ["F", "4c", 0.1952, 0.1952, 0.8222], ["F", "4c", 0.2074, 0.2074, 0.1606]], "relaxed_in": "r²SCAN+U (U = 2.5 eV on Fe)", "starting_structure": "a measured one from the Crystallography Open Database"}, "values": {"mean_charges_e": {"Li": 0.92, "Fe": 1.88, "F": -0.78}, "charges_of_unlike_sites_e": {"Fe1": 1.63, "Fe2": 2.14}, "mean_basin_volumes_Å3": {"Li": 3.0, "Fe": 8.4, "F": 13.5}}, "ground_state": {"method": "r²SCAN+U", "program": "our DFT code", "energy_above_hull_meV_per_atom": 0, "magnetic_order": "antiferromagnetic"}, "run_times": {"this_property": ["Our DFT code, r²SCAN+U single point with Bader charges (18 atoms, 192 k-points, spin-polarised): 34 s on 16 vCPUs (AMD EPYC)."]}}